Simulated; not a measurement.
{"formula": "WCl6", "space_group": "R-3", "property": "relaxed structure and ground state", "method": {"name": "PBEsol", "program": "VASP 6.6.1", "in_general": "The crystal is relaxed with density functional theory in VASP, a plane-wave PAW code, using PBEsol, a GGA functional, with spin. DFT starts from a learned potential's guess (PET-MAD or PET-OMat) where that lies near the starting structure, and from the starting structure too where the guess goes far. A few collinear magnetic orders are tried wherever a moment survives, and the relaxation keeps the starting symmetry unless such an order lowers it. All this is at 0 K, for perfectly ordered crystals, without zero-point energy, spin–orbit coupling, a Hubbard U or long-range dispersion forces. VASP gives the energies, forces and stresses, and our own optimiser moves the atoms and the cell, with the stress corrected for the finite cutoff."}, "structure": {"cell": {"a": 6.239, "c": 16.881}, "sites": [["W", "3a", 0, 0, 0], ["Cl", "18f", 0.0065, 0.3026, 0.0782]], "relaxed_in": "PBEsol", "starting_structure": "a measured one from the Crystallography Open Database", "before_relaxation": {"space_group": "R-3", "cell": {"a": 6.088, "c": 16.68}, "sites": [["W", "3a", 0, 0, 0], ["Cl", "18f", 0, 0.295, 0.08]]}}, "values": {"volume_Å3_per_atom": 27.1, "density_g_per_cm3": 3.47, "formation_energy_eV_per_atom": -0.92, "band_gap_eV": 1.69, "least_direct_gap_eV": 1.78, "magnetic_order": "none"}, "measured": ["Measured at an unlisted temperature: a = 6.088 Å and c = 16.680 Å (Recueil des Travaux Chimiques des Pays-Bas et de la Belgique 62, 197, 1943; COD 1537510). Cells that old were often given in kX units, and so may be 0.2% too short. The relaxed volume is 6.3% larger. In the measured cell, the relaxed fractional coordinates put every atom within 0.06 Å of its measured place."], "notes_on_the_results": {"notes": ["Relaxed WCl₆: space group R-3, 7 atoms in the primitive cell, 27.10 Å³ per atom, 3.47 g/cm³", "Neighbours: W has 6 Cl at 2.29 Å [WCl₆ octahedron]. Cl has 1 W at 2.29 Å.", "The strongest bonds, judged by their lengths, form separate WCl₆ groups, and the shortest contact between those is Cl–Cl at 3.58 Å.", "Formation energy: −0.920 eV per atom, from bcc W (space group Im-3m) and Cl₂ molecules.", "Magnetism: no moments survive from a start with parallel spins.", "Band gap (PBEsol): 1.69 eV, indirect, from the zone-boundary point k = (0, 0.5, 1) to Γ. The least direct gap is 1.78 eV, at the zone-boundary point k = (0, 0.5, 1). Here k is in the reciprocal axes of the conventional cell."]}, "run_times": {"this_calculation": ["VASP, PBEsol single point (7 atoms, 3×3×3 k-mesh, spin-polarised, light settings): 28 s on 16 vCPUs (AMD EPYC).", "The learned potential PET-OMat, finite-difference Hessian to precondition DFT's relaxation, 2 runs (7 atoms): 9 to 11 s each on 4 vCPUs (AMD EPYC).", "VASP, PBEsol relaxation, 2 runs (7 atoms, 4 steps): 43 s (3×3×3 k-mesh) and 3.6 min (100 k-points) on 16 vCPUs (AMD EPYC).", "VASP, PBEsol single point with band energies, 2 runs (7 atoms, 4×4×4 k-mesh): 27 s (bands at 15 k-points) and 66 s (bands at 118 k-points) on 16 vCPUs (AMD EPYC).", "Together these used 1.7 vCPU-hours."]}}